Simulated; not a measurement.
{"series": "The step along [011] on Ir(100)", "what_changes": "the terraces' width", "about": "These values are gathered from the members' own records, and the series may have further members that aren't given here. A pair of members is compared in the methods that have both. The methods disagree on it if two put it in opposite orders, each by more than any stated margin, and it's otherwise too close to tell if one is within that margin. Signs are counted likewise. A percentage is null where the mean size is within the margin. Agreement between methods doesn't show that they're right.", "quantities": [{"quantity": "the step's energy, in meV/Å", "methods_and_checks": ["Single points in VASP on PBEsol's structures, each stretched to the method's own bulk lattice, at 0 K and with no reconstruction. The slabs are about 18 Å thick, with 0.3 eV of smearing. The method missed our check against 13 measured step energies: r²SCAN+rVV10 was within 20% on Cu, Ag, Pt and Pb, but far off on TiN(111) and Nb(110). Its dipoles were 28% and 76% under two measured ones."], "members": [{"member": "4.1 Å, on (3 -1 1)", "r²SCAN+rVV10": 91.4, "PBEsol": 94.6, "RPBE": 65.6, "LDA": 100.3}, {"member": "6.8 Å, on (5 -1 1)", "r²SCAN+rVV10": 75.8, "PBEsol": 79.8, "RPBE": 52.3, "LDA": 84.5}, {"member": "9.5 Å, on (7 -1 1)", "r²SCAN+rVV10": 72.7, "PBEsol": 76.4, "RPBE": 49.5, "LDA": 80.8}, {"member": "14.9 Å, on (11 -1 1)", "note": "A numerical check moves PBEsol's 216 meV by 24 meV, so the values may be off by about as much.", "r²SCAN+rVV10": 76.5, "PBEsol": 79.5, "RPBE": 52.3, "LDA": 82.9}], "agreement": {"margin": 3.0, "all methods": {"on_each_member's_sign": {"agree": 4, "disagree": 0}, "on_each_pair's_order": {"agree": 3, "disagree": 0, "too_close_to_tell": 3}}, "PBEsol against r²SCAN+rVV10": {"on_each_member's_sign": {"agree": 4, "disagree": 0}, "on_each_pair's_order": {"agree": 5, "disagree": 0, "too_close_to_tell": 1}, "mean_difference": 3.47, "mean_absolute_difference_as_percent_of_the_mean_size": 4.4, "mean_absolute_difference_in_changes_between_members_as_percent_of_their_mean_size": 6.2}, "RPBE against r²SCAN+rVV10": {"on_each_member's_sign": {"agree": 4, "disagree": 0}, "on_each_pair's_order": {"agree": 3, "disagree": 0, "too_close_to_tell": 3}, "mean_difference": -24.2, "mean_absolute_difference_as_percent_of_the_mean_size": 30.6, "mean_absolute_difference_in_changes_between_members_as_percent_of_their_mean_size": 15.0}, "LDA against r²SCAN+rVV10": {"on_each_member's_sign": {"agree": 4, "disagree": 0}, "on_each_pair's_order": {"agree": 4, "disagree": 0, "too_close_to_tell": 2}, "mean_difference": 8.02, "mean_absolute_difference_as_percent_of_the_mean_size": 10.1, "mean_absolute_difference_in_changes_between_members_as_percent_of_their_mean_size": 14.3}}}, {"quantity": "the step's dipole, in debye for each period", "methods_and_checks": ["Single points in VASP on PBEsol's structures, each stretched to the method's own bulk lattice, at 0 K and with no reconstruction. The slabs are about 18 Å thick, with 0.3 eV of smearing. The method missed our check against 13 measured step energies: r²SCAN+rVV10 was within 20% on Cu, Ag, Pt and Pb, but far off on TiN(111) and Nb(110). Its dipoles were 28% and 76% under two measured ones."], "members": [{"member": "4.1 Å, on (3 -1 1)", "r²SCAN+rVV10": 0.108, "PBEsol": 0.095, "RPBE": 0.093, "LDA": 0.091}, {"member": "6.8 Å, on (5 -1 1)", "r²SCAN+rVV10": 0.124, "PBEsol": 0.111, "RPBE": 0.106, "LDA": 0.108}, {"member": "9.5 Å, on (7 -1 1)", "r²SCAN+rVV10": 0.125, "PBEsol": 0.11, "RPBE": 0.106, "LDA": 0.106}, {"member": "14.9 Å, on (11 -1 1)", "note": "A numerical check moves PBEsol's 216 meV by 24 meV, so the values may be off by about as much.", "r²SCAN+rVV10": 0.125, "PBEsol": 0.108, "RPBE": 0.105, "LDA": 0.104}], "agreement": {"margin": 0.02, "all methods": {"on_each_member's_sign": {"agree": 4, "disagree": 0}, "on_each_pair's_order": {"agree": 0, "disagree": 0, "too_close_to_tell": 6}}, "PBEsol against r²SCAN+rVV10": {"on_each_member's_sign": {"agree": 4, "disagree": 0}, "on_each_pair's_order": {"agree": 0, "disagree": 0, "too_close_to_tell": 6}, "mean_difference": -0.0145, "mean_absolute_difference_as_percent_of_the_mean_size": 12.0, "mean_absolute_difference_in_changes_between_members_as_percent_of_their_mean_size": null}, "RPBE against r²SCAN+rVV10": {"on_each_member's_sign": {"agree": 4, "disagree": 0}, "on_each_pair's_order": {"agree": 0, "disagree": 0, "too_close_to_tell": 6}, "mean_difference": -0.018, "mean_absolute_difference_as_percent_of_the_mean_size": 14.9, "mean_absolute_difference_in_changes_between_members_as_percent_of_their_mean_size": null}, "LDA against r²SCAN+rVV10": {"on_each_member's_sign": {"agree": 4, "disagree": 0}, "on_each_pair's_order": {"agree": 0, "disagree": 0, "too_close_to_tell": 6}, "mean_difference": -0.0183, "mean_absolute_difference_as_percent_of_the_mean_size": 15.1, "mean_absolute_difference_in_changes_between_members_as_percent_of_their_mean_size": null}}}]}